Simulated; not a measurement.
{"material": "amorphous Al₀.₉Ta₀.₁O₁.₆ on GaN", "family": "amorphous insulators on GaN and silicon carbide", "design": {"channel": "GaN", "host": "Al", "guest": "Ta", "share": 0.1, "nitrogen": 0}, "what": "one periodic stack of amorphous Al₀.₉Ta₀.₁O₁.₆ and GaN(0001), with two interfaces", "formula": "Al43Ga120Ta5H18N120O86", "method": "Quenched from the melt with the learned potential PET-MAD, and partly relaxed in r²SCAN with the channel's inner planes held. The barriers use this stack's line-up, HSE06 edges for the channel, and dielectric-dependent PBE0 edges for the vibrating glass. The channel is two mirrored halves, whose backs are capped with hydrogen and face each other across a gap.", "check_against_measurements": {"summary": "Barriers for holes were compared with 18 photoemission values from three groups, mostly of simple oxides on GaN. A change of insulator within one group's values was 0.63 eV off, against 1.03 eV for predicting no change, but among the metal oxides alone it was hardly better than predicting no change. Barriers for electrons failed the same check (1.6 eV off, no better than no change), and oxynitrides, the interface's own dipole and the other properties are unchecked.", "properties": {"barrier for holes": {"bar": "missed, with an error in a change of 0.63 eV, where 0.5 was allowed and predicting no change gives 1.03", "least_change_taken_as_resolved": "0.65 eV"}}, "failed": {"barrier for electrons": "an error in a change of 1.63 eV, against a bar of 0.50 and 1.60 for predicting no change"}}, "known_limit": "Against 12 measured cases on GaN and SiC, ten of this method's conduction edges were within about 0.8 eV, as often high as low. MgO's was about 3 eV too low, and that of an oxide of Al and Ti 1.5 eV too high. So a change in the barrier for electrons between insulators was no better than predicting none.", "caveats": ["By our own rule, a cell is partly crystallised if its cations' strongest Bragg peak is over half a perfect crystal's. Glassy ones have 0.15 to 0.4 of it, and some lie between.", "The hybrid's gaps of these glasses can miss those of real films by about 2 eV either way. Silica's is 9.9 eV against a measured 8.9 (Afanas'ev and Stesmans, 2000), and MgO's barriers on GaN are 2.3 eV for holes and 0.1 for electrons, against a measured 1.2 and 2.8 (Supardan and colleagues, 2019)."], "against_photoemission": "This very pair wasn't compared. In the check's Al₂O₃ on GaN, the insulator's conduction edge over the channel's valence edge is 0.13 eV above the median of 3 series of measurements (whose values span 0.8 eV), and the barrier for holes is within 0.1 eV of the median of 2 series of measurements (whose values span 0.8 eV). This design may miss by another amount.", "quench_ps": 13.8, "partly_crystallised": false, "strongest_bragg_peak_of_the_cations": 0.192, "barriers_ev": {"electrons": 2.633, "holes": 1.367}, "r2scan_gap_at_one_k_point_ev": 1.58, "largest_force_left_ev_angstrom": 0.076, "structure_from_learned_potential": {"lattice_angstrom": [[9.567, 5.524, 0.0], [-9.567, 5.524, 0.0], [0.0, 0.0, 45.885]], "sites_fractional": [["Ga", 0.005, 0.5039, 0.611], ["Ga", 0.1691, 0.8335, 0.6111], ["Ga", 0.0013, 0.9991, 0.6091], ["Ga", 0.1677, 0.3342, 0.6076], ["Ga", 0.3393, 0.6657, 0.6133], ["Ga", 0.3344, 0.1698, 0.6113], ["Ga", 0.5052, 0.498, 0.6095], ["Ga", 0.6639, 0.8296, 0.6142], ["Ga", 0.5091, 0.0053, 0.6151], ["Ga", 0.6721, 0.3305, 0.6095], ["Ga", 0.8337, 0.6629, 0.6105], ["Ga", 0.8383, 0.1671, 0.6096], ["N", 0.1747, 0.6691, 0.598], ["N", 0.3384, 0.0018, 0.5995], ["N", 0.1658, 0.1659, 0.5957], ["N", 0.3392, 0.5013, 0.597], ["N", 0.5007, 0.8344, 0.5994], ["N", 0.505, 0.3317, 0.5968], ["N", 0.67, 0.6684, 0.5975], ["N", 0.8307, 0.9952, 0.5981], ["N", 0.6716, 0.1659, 0.5966], ["N", 0.8378, 0.499, 0.5965], ["N", 0.0, 0.8312, 0.597], ["N", 0.0012, 0.3366, 0.5963], ["Ga", 0.1684, 0.6671, 0.5551], ["Ga", 0.3349, 0.0004, 0.5559], ["Ga", 0.1668, 0.1663, 0.5539], ["Ga", 0.3347, 0.5013, 0.5545], ["Ga", 0.5001, 0.8338, 0.5562], ["Ga", 0.5005, 0.3329, 0.5545], ["Ga", 0.6675, 0.6678, 0.555], ["Ga", 0.8321, 0.9985, 0.555], ["Ga", 0.6665, 0.1659, 0.5546], ["Ga", 0.8341, 0.4998, 0.5543], ["Ga", 0.9999, 0.8327, 0.5545], ["Ga", 0.9995, 0.334, 0.5541], ["N", 0.0, 0.5, 0.5409], ["N", 0.1667, 0.8333, 0.5409], ["N", 0.0, 0.0, 0.5409], ["N", 0.1667, 0.3333, 0.5409], ["N", 0.3333, 0.6667, 0.5409], ["N", 0.3333, 0.1667, 0.5409], ["N", 0.5, 0.5, 0.5409], ["N", 0.6667, 0.8333, 0.5409], ["N", 0.5, 0.0, 0.5409], ["N", 0.6667, 0.3333, 0.5409], ["N", 0.8333, 0.6667, 0.5409], ["N", 0.8333, 0.1667, 0.5409], ["Ga", 0.0, 0.5, 0.4983], ["Ga", 0.1667, 0.8333, 0.4983], ["Ga", 0.0, 0.0, 0.4983], ["Ga", 0.1667, 0.3333, 0.4983], ["Ga", 0.3333, 0.6667, 0.4983], ["Ga", 0.3333, 0.1667, 0.4983], ["Ga", 0.5, 0.5, 0.4983], ["Ga", 0.6667, 0.8333, 0.4983], ["Ga", 0.5, 0.0, 0.4983], ["Ga", 0.6667, 0.3333, 0.4983], ["Ga", 0.8333, 0.6667, 0.4983], ["Ga", 0.8333, 0.1667, 0.4983], ["N", 0.1667, 0.6667, 0.4843], ["N", 0.3333, 1.0, 0.4843], ["N", 0.1667, 0.1667, 0.4843], ["N", 0.3333, 0.5, 0.4843], ["N", 0.5, 0.8333, 0.4843], ["N", 0.5, 0.3333, 0.4843], ["N", 0.6667, 0.6667, 0.4843], ["N", 0.8333, 1.0, 0.4843], ["N", 0.6667, 0.1667, 0.4843], ["N", 0.8333, 0.5, 0.4843], ["N", 0.0, 0.8333, 0.4843], ["N", 1.0, 0.3333, 0.4843], ["Ga", 0.1667, 0.6667, 0.4417], ["Ga", 0.3333, 1.0, 0.4417], ["Ga", 0.1667, 0.1667, 0.4417], ["Ga", 0.3333, 0.5, 0.4417], ["Ga", 0.5, 0.8333, 0.4417], ["Ga", 0.5, 0.3333, 0.4417], ["Ga", 0.6667, 0.6667, 0.4417], ["Ga", 0.8333, 1.0, 0.4417], ["Ga", 0.6667, 0.1667, 0.4417], ["Ga", 0.8333, 0.5, 0.4417], ["Ga", 0.0, 0.8333, 0.4417], ["Ga", 1.0, 0.3333, 0.4417], ["N", 0.0, 0.5, 0.4277], ["N", 0.1667, 0.8333, 0.4277], ["N", 0.0, 0.0, 0.4277], ["N", 0.1667, 0.3333, 0.4277], ["N", 0.3333, 0.6667, 0.4277], ["N", 0.3333, 0.1667, 0.4277], ["N", 0.5, 0.5, 0.4277], ["N", 0.6667, 0.8333, 0.4277], ["N", 0.5, 0.0, 0.4277], ["N", 0.6667, 0.3333, 0.4277], ["N", 0.8333, 0.6667, 0.4277], ["N", 0.8333, 0.1667, 0.4277], ["Ga", 0.0, 0.5, 0.3851], ["Ga", 0.1667, 0.8333, 0.3851], ["Ga", 0.0, 0.0, 0.3851], ["Ga", 0.1667, 0.3333, 0.3851], ["Ga", 0.3333, 0.6667, 0.3851], ["Ga", 0.3333, 0.1667, 0.3851], ["Ga", 0.5, 0.5, 0.3851], ["Ga", 0.6667, 0.8333, 0.3851], ["Ga", 0.5, 0.0, 0.3851], ["Ga", 0.6667, 0.3333, 0.3851], ["Ga", 0.8333, 0.6667, 0.3851], ["Ga", 0.8333, 0.1667, 0.3851], ["N", 0.1667, 0.6667, 0.3711], ["N", 0.3333, 1.0, 0.3711], ["N", 0.1667, 0.1667, 0.3711], ["N", 0.3333, 0.5, 0.3711], ["N", 0.5, 0.8333, 0.3711], ["N", 0.5, 0.3333, 0.3711], ["N", 0.6667, 0.6667, 0.3711], ["N", 0.8333, 1.0, 0.3711], ["N", 0.6667, 0.1667, 0.3711], ["N", 0.8333, 0.5, 0.3711], ["N", 0.0, 0.8333, 0.3711], ["N", 1.0, 0.3333, 0.3711], ["H", 0.3333, 1.0, 0.3489], ["H", 0.1667, 0.1667, 0.3489], ["H", 0.3333, 0.5, 0.3489], ["H", 0.5, 0.8333, 0.3489], ["H", 0.6667, 0.6667, 0.3489], ["H", 0.6667, 0.1667, 0.3489], ["H", 0.8333, 0.5, 0.3489], ["H", 0.0, 0.8333, 0.3489], ["H", 1.0, 0.3333, 0.3489], ["Ga", 0.0052, 0.4961, 0.999], ["Ga", 0.1635, 0.8303, 0.0009], ["Ga", 0.9978, 0.9937, 0.0016], ["Ga", 0.1617, 0.3235, 0.0013], ["Ga", 0.3335, 0.6717, 0.0008], ["Ga", 0.3341, 0.1654, 0.9989], ["Ga", 0.4979, 0.4988, 0.9986], ["Ga", 0.6622, 0.83, 0.9986], ["Ga", 0.4993, 0.0016, 0.0], ["Ga", 0.6662, 0.3344, 0.9994], ["Ga", 0.8288, 0.6612, 0.0023], ["Ga", 0.8318, 0.1718, 0.0003], ["N", 0.1658, 0.6653, 0.0146], ["N", 0.3302, 0.9969, 0.0136], ["N", 0.1642, 0.1605, 0.015], ["N", 0.3301, 0.4982, 0.012], ["N", 0.5006, 0.8358, 0.0143], ["N", 0.4987, 0.3344, 0.0136], ["N", 0.6628, 0.6646, 0.0143], ["N", 0.8306, 0.9997, 0.0119], ["N", 0.6642, 0.1681, 0.0148], ["N", 0.8381, 0.4975, 0.0134], ["N", 0.9961, 0.8278, 0.0151], ["N", 0.0008, 0.3315, 0.0148], ["Ga", 0.1663, 0.6662, 0.0568], ["Ga", 0.3332, 1.0, 0.0563], ["Ga", 0.1669, 0.1659, 0.0569], ["Ga", 0.3334, 0.4999, 0.056], ["Ga", 0.5005, 0.8343, 0.0566], ["Ga", 0.4999, 0.3336, 0.0561], ["Ga", 0.6657, 0.6665, 0.0566], ["Ga", 0.8326, 0.0, 0.0559], ["Ga", 0.6662, 0.1671, 0.0567], ["Ga", 0.8343, 0.499, 0.0563], ["Ga", 0.9999, 0.8326, 0.0573], ["Ga", 0.0, 0.3334, 0.0569], ["N", 0.0, 0.5, 0.0706], ["N", 0.1667, 0.8333, 0.0706], ["N", 0.0, 0.0, 0.0706], ["N", 0.1667, 0.3333, 0.0706], ["N", 0.3333, 0.6667, 0.0706], ["N", 0.3333, 0.1667, 0.0706], ["N", 0.5, 0.5, 0.0706], ["N", 0.6667, 0.8333, 0.0706], ["N", 0.5, 0.0, 0.0706], ["N", 0.6667, 0.3333, 0.0706], ["N", 0.8333, 0.6667, 0.0706], ["N", 0.8333, 0.1667, 0.0706], ["Ga", 0.0, 0.5, 0.1132], ["Ga", 0.1667, 0.8333, 0.1132], ["Ga", 0.0, 0.0, 0.1132], ["Ga", 0.1667, 0.3333, 0.1132], ["Ga", 0.3333, 0.6667, 0.1132], ["Ga", 0.3333, 0.1667, 0.1132], ["Ga", 0.5, 0.5, 0.1132], ["Ga", 0.6667, 0.8333, 0.1132], ["Ga", 0.5, 0.0, 0.1132], ["Ga", 0.6667, 0.3333, 0.1132], ["Ga", 0.8333, 0.6667, 0.1132], ["Ga", 0.8333, 0.1667, 0.1132], ["N", 0.1667, 0.6667, 0.1272], ["N", 0.3333, 1.0, 0.1272], ["N", 0.1667, 0.1667, 0.1272], ["N", 0.3333, 0.5, 0.1272], ["N", 0.5, 0.8333, 0.1272], ["N", 0.5, 0.3333, 0.1272], ["N", 0.6667, 0.6667, 0.1272], ["N", 0.8333, 1.0, 0.1272], ["N", 0.6667, 0.1667, 0.1272], ["N", 0.8333, 0.5, 0.1272], ["N", 0.0, 0.8333, 0.1272], ["N", 1.0, 0.3333, 0.1272], ["Ga", 0.1667, 0.6667, 0.1698], ["Ga", 0.3333, 1.0, 0.1698], ["Ga", 0.1667, 0.1667, 0.1698], ["Ga", 0.3333, 0.5, 0.1698], ["Ga", 0.5, 0.8333, 0.1698], ["Ga", 0.5, 0.3333, 0.1698], ["Ga", 0.6667, 0.6667, 0.1698], ["Ga", 0.8333, 1.0, 0.1698], ["Ga", 0.6667, 0.1667, 0.1698], ["Ga", 0.8333, 0.5, 0.1698], ["Ga", 0.0, 0.8333, 0.1698], ["Ga", 1.0, 0.3333, 0.1698], ["N", 0.0, 0.5, 0.1838], ["N", 0.1667, 0.8333, 0.1838], ["N", 0.0, 0.0, 0.1838], ["N", 0.1667, 0.3333, 0.1838], ["N", 0.3333, 0.6667, 0.1838], ["N", 0.3333, 0.1667, 0.1838], ["N", 0.5, 0.5, 0.1838], ["N", 0.6667, 0.8333, 0.1838], ["N", 0.5, 0.0, 0.1838], ["N", 0.6667, 0.3333, 0.1838], ["N", 0.8333, 0.6667, 0.1838], ["N", 0.8333, 0.1667, 0.1838], ["Ga", 0.0, 0.5, 0.2264], ["Ga", 0.1667, 0.8333, 0.2264], ["Ga", 0.0, 0.0, 0.2264], ["Ga", 0.1667, 0.3333, 0.2264], ["Ga", 0.3333, 0.6667, 0.2264], ["Ga", 0.3333, 0.1667, 0.2264], ["Ga", 0.5, 0.5, 0.2264], ["Ga", 0.6667, 0.8333, 0.2264], ["Ga", 0.5, 0.0, 0.2264], ["Ga", 0.6667, 0.3333, 0.2264], ["Ga", 0.8333, 0.6667, 0.2264], ["Ga", 0.8333, 0.1667, 0.2264], ["N", 0.1667, 0.6667, 0.2404], ["N", 0.3333, 1.0, 0.2404], ["N", 0.1667, 0.1667, 0.2404], ["N", 0.3333, 0.5, 0.2404], ["N", 0.5, 0.8333, 0.2404], ["N", 0.5, 0.3333, 0.2404], ["N", 0.6667, 0.6667, 0.2404], ["N", 0.8333, 1.0, 0.2404], ["N", 0.6667, 0.1667, 0.2404], ["N", 0.8333, 0.5, 0.2404], ["N", 0.0, 0.8333, 0.2404], ["N", 1.0, 0.3333, 0.2404], ["H", 0.3333, 1.0, 0.2626], ["H", 0.1667, 0.1667, 0.2626], ["H", 0.3333, 0.5, 0.2626], ["H", 0.5, 0.8333, 0.2626], ["H", 0.6667, 0.6667, 0.2626], ["H", 0.6667, 0.1667, 0.2626], ["H", 0.8333, 0.5, 0.2626], ["H", 0.0, 0.8333, 0.2626], ["H", 1.0, 0.3333, 0.2626], ["O", 0.5174, 0.5269, 0.9571], ["O", 0.6955, 0.5346, 0.9062], ["O", 0.9785, 0.7301, 0.9124], ["O", 0.329, 0.5813, 0.8], ["O", 0.3544, 0.8274, 0.8259], ["O", 0.7369, 0.1082, 0.7575], ["Al", 0.9413, 0.7169, 0.7244], ["O", 0.8197, 0.6615, 0.9614], ["O", 0.1701, 0.9672, 0.867], ["O", 0.8228, 0.6126, 0.65], ["Al", 0.0323, 0.832, 0.8399], ["O", 0.0846, 0.63, 0.7974], ["O", 0.082, 0.1273, 0.7921], ["O", 0.1075, 0.1966, 0.6922], ["Al", 0.3138, 0.9274, 0.8572], ["Al", 0.6997, 0.9757, 0.7841], ["Al", 0.9272, 0.9791, 0.8059], ["O", 0.9509, 0.7835, 0.8012], ["Al", 0.9774, 0.8028, 0.9459], ["O", 0.9894, 0.2179, 0.7391], ["O", 0.5302, 0.7438, 0.9093], ["O", 0.6634, 0.3609, 0.9597], ["Al", 0.9493, 0.4488, 0.7904], ["O", 0.123, 0.82, 0.6503], ["O", 0.7868, 0.8701, 0.7807], ["Al", 0.5442, 0.4064, 0.7827], ["O", 0.5929, 0.3089, 0.7624], ["Al", 0.2108, 0.5297, 0.8895], ["O", 0.6254, 0.8039, 0.9596], ["O", 0.5239, 0.8621, 0.7751], ["O", 0.9439, 0.5766, 0.7044], ["O", 0.3451, 0.6426, 0.8631], ["Al", 0.4877, 0.8097, 0.8773], ["O", 0.5912, 0.096, 0.8011], ["O", 0.6855, 0.3301, 0.6509], ["O", 0.8238, 0.845, 0.9133], ["O", 0.5016, 0.5042, 0.7561], ["Ta", 0.2741, 0.9865, 0.7309], ["O", 0.6484, 0.2587, 0.9069], ["O", 0.1565, 0.6441, 0.906], ["O", 0.0468, 0.3631, 0.9036], ["Al", 0.1807, 0.6766, 0.9439], ["Al", 0.2435, 0.1232, 0.7925], ["O", 0.3969, 0.2794, 0.8057], ["O", 0.5739, 0.9016, 0.7097], ["Al", 0.4296, 0.2543, 0.8432], ["O", 0.2813, 0.2502, 0.8587], ["O", 0.9669, 0.8022, 0.691], ["Al", 0.9548, 0.1141, 0.6705], ["O", 0.2648, 0.8083, 0.7135], ["Al", 0.9453, 0.3301, 0.8711], ["O", 0.6115, 0.3514, 0.8517], ["O", 0.156, 0.3454, 0.6476], ["O", 0.0698, 0.5045, 0.9599], ["O", 0.3274, 0.435, 0.6923], ["Al", 0.3643, 0.5371, 0.7648], ["Al", 0.099, 0.9435, 0.6714], ["O", 0.9674, 0.1638, 0.8651], ["O", 0.3604, 0.6453, 0.7381], ["O", 0.1216, 0.2705, 0.9613], ["O", 0.0041, 0.0081, 0.6502], ["Al", 0.6921, 0.8751, 0.9247], ["Al", 0.4362, 0.9336, 0.796], ["Al", 0.9251, 0.4178, 0.717], ["Al", 0.0219, 0.6494, 0.8828], ["Al", 0.1561, 0.3345, 0.7187], ["Al", 0.1624, 0.4938, 0.6672], ["O", 0.5248, 0.4943, 0.6502], ["O", 0.462, 0.0416, 0.7327], ["Al", 0.8186, 0.1238, 0.7243], ["O", 0.8293, 0.0078, 0.6974], ["O", 0.1255, 0.7874, 0.9608], ["O", 0.1065, 0.4681, 0.8538], ["O", 0.3356, 0.6233, 0.6545], ["O", 0.1346, 0.7377, 0.8514], ["Al", 0.7118, 0.4043, 0.8844], ["O", 0.2994, 0.8706, 0.7699], ["O", 0.5946, 0.672, 0.702], ["O", 0.4417, 0.1015, 0.8431], ["O", 0.828, 0.2318, 0.9627], ["O", 0.8544, 0.1752, 0.6507], ["Al", 0.4679, 0.5911, 0.6729], ["Al", 0.1187, 0.8052, 0.7847], ["Al", 0.707, 0.1907, 0.6666], ["O", 0.7872, 0.6648, 0.7446], ["O", 0.6497, 0.8984, 0.8601], ["O", 0.0506, 0.375, 0.7978], ["Al", 0.1555, 0.1365, 0.9476], ["O", 0.795, 0.2461, 0.7018], ["Al", 0.6211, 0.5588, 0.7265], ["O", 0.892, 0.4647, 0.879], ["O", 0.1225, 0.1217, 0.9106], ["O", 0.019, 0.9701, 0.9612], ["O", 0.0878, 0.4373, 0.7024], ["Al", 0.6487, 0.2197, 0.8326], ["O", 0.228, 0.3712, 0.7544], ["O", 0.0758, 0.8271, 0.7478], ["O", 0.8185, 0.0556, 0.8133], ["O", 0.3101, 0.1916, 0.6491], ["O", 0.6412, 0.4543, 0.7018], ["O", 0.8941, 0.7003, 0.8617], ["Al", 0.0719, 0.267, 0.7746], ["Ta", 0.4208, 0.8356, 0.7348], ["Al", 0.9853, 0.6621, 0.6689], ["O", 0.6302, 0.7895, 0.6535], ["Al", 0.7896, 0.057, 0.8515], ["O", 0.2293, 0.0393, 0.696], ["Al", 0.8246, 0.7115, 0.8947], ["O", 0.7697, 0.207, 0.8564], ["O", 0.3137, 0.1703, 0.9603], ["Al", 0.783, 0.7038, 0.7834], ["Ta", 0.2282, 0.6204, 0.8269], ["O", 0.7106, 0.0396, 0.9191], ["O", 0.2704, 0.1175, 0.7559], ["O", 0.1939, 0.9583, 0.8092], ["O", 0.7815, 0.3411, 0.8057], ["Al", 0.6647, 0.47, 0.6656], ["Al", 0.6715, 0.8489, 0.6895], ["Ta", 0.669, 0.1634, 0.9381], ["Al", 0.6988, 0.2445, 0.772], ["O", 0.5164, 0.0444, 0.9609], ["Al", 0.4501, 0.6417, 0.9409], ["O", 0.9723, 0.9599, 0.8416], ["O", 0.2876, 0.5053, 0.9231], ["Ta", 0.11, 0.1061, 0.8711], ["O", 0.8828, 0.4026, 0.754], ["O", 0.6639, 0.5563, 0.8008], ["O", 0.5638, 0.0423, 0.6528], ["O", 0.0389, 0.5381, 0.6517], ["Al", 0.666, 0.5101, 0.9451], ["O", 0.3411, 0.7007, 0.9603], ["Al", 0.2573, 0.2855, 0.6693], ["Al", 0.1118, 0.3929, 0.9387], ["O", 0.4035, 0.9017, 0.8848]]}, "structure_after_r2scan": {"lattice_angstrom": [[9.567, 5.524, 0.0], [-9.567, 5.524, 0.0], [0.0, 0.0, 45.885]], "sites_fractional": [["Ga", 0.0044, 0.5029, 0.6117], ["Ga", 0.1666, 0.8326, 0.6115], ["Ga", 0.0001, 0.9986, 0.6093], ["Ga", 0.1658, 0.3329, 0.608], ["Ga", 0.3359, 0.6655, 0.613], ["Ga", 0.3344, 0.1716, 0.6119], ["Ga", 0.5033, 0.4979, 0.6095], ["Ga", 0.6613, 0.8291, 0.6147], ["Ga", 0.507, 0.0042, 0.6155], ["Ga", 0.671, 0.3308, 0.6097], ["Ga", 0.8319, 0.6619, 0.6107], ["Ga", 0.837, 0.1677, 0.6099], ["N", 0.1721, 0.6689, 0.5979], ["N", 0.3364, 0.002, 0.6], ["N", 0.1651, 0.1654, 0.5959], ["N", 0.3369, 0.5004, 0.597], ["N", 0.4991, 0.8339, 0.5993], ["N", 0.5049, 0.3327, 0.5967], ["N", 0.669, 0.669, 0.5977], ["N", 0.8293, 0.9952, 0.5985], ["N", 0.6698, 0.1655, 0.5968], ["N", 0.8376, 0.4987, 0.5967], ["N", 0.9981, 0.8305, 0.5971], ["N", 0.0003, 0.3365, 0.5963], ["Ga", 0.1679, 0.6671, 0.5552], ["Ga", 0.3347, 0.0005, 0.5563], ["Ga", 0.1669, 0.1664, 0.5541], ["Ga", 0.3343, 0.501, 0.5546], ["Ga", 0.4999, 0.8339, 0.5562], ["Ga", 0.5005, 0.333, 0.5545], ["Ga", 0.6676, 0.6681, 0.5551], ["Ga", 0.8317, 0.9984, 0.5553], ["Ga", 0.6664, 0.1659, 0.5548], ["Ga", 0.8342, 0.4997, 0.5546], ["Ga", 0.9996, 0.8326, 0.5547], ["Ga", 0.9994, 0.3342, 0.5543], ["N", 0.0, 0.5, 0.5409], ["N", 0.1667, 0.8333, 0.5409], ["N", 0.0, 0.0, 0.5409], ["N", 0.1667, 0.3333, 0.5409], ["N", 0.3333, 0.6667, 0.5409], ["N", 0.3333, 0.1667, 0.5409], ["N", 0.5, 0.5, 0.5409], ["N", 0.6667, 0.8333, 0.5409], ["N", 0.5, 0.0, 0.5409], ["N", 0.6667, 0.3333, 0.5409], ["N", 0.8333, 0.6667, 0.5409], ["N", 0.8333, 0.1667, 0.5409], ["Ga", 0.0, 0.5, 0.4983], ["Ga", 0.1667, 0.8333, 0.4983], ["Ga", 0.0, 0.0, 0.4983], ["Ga", 0.1667, 0.3333, 0.4983], ["Ga", 0.3333, 0.6667, 0.4983], ["Ga", 0.3333, 0.1667, 0.4983], ["Ga", 0.5, 0.5, 0.4983], ["Ga", 0.6667, 0.8333, 0.4983], ["Ga", 0.5, 0.0, 0.4983], ["Ga", 0.6667, 0.3333, 0.4983], ["Ga", 0.8333, 0.6667, 0.4983], ["Ga", 0.8333, 0.1667, 0.4983], ["N", 0.1667, 0.6667, 0.4843], ["N", 0.3333, 1.0, 0.4843], ["N", 0.1667, 0.1667, 0.4843], ["N", 0.3333, 0.5, 0.4843], ["N", 0.5, 0.8333, 0.4843], ["N", 0.5, 0.3333, 0.4843], ["N", 0.6667, 0.6667, 0.4843], ["N", 0.8333, 1.0, 0.4843], ["N", 0.6667, 0.1667, 0.4843], ["N", 0.8333, 0.5, 0.4843], ["N", 0.0, 0.8333, 0.4843], ["N", 1.0, 0.3333, 0.4843], ["Ga", 0.1667, 0.6667, 0.4417], ["Ga", 0.3333, 1.0, 0.4417], ["Ga", 0.1667, 0.1667, 0.4417], ["Ga", 0.3333, 0.5, 0.4417], ["Ga", 0.5, 0.8333, 0.4417], ["Ga", 0.5, 0.3333, 0.4417], ["Ga", 0.6667, 0.6667, 0.4417], ["Ga", 0.8333, 1.0, 0.4417], ["Ga", 0.6667, 0.1667, 0.4417], ["Ga", 0.8333, 0.5, 0.4417], ["Ga", 0.0, 0.8333, 0.4417], ["Ga", 1.0, 0.3333, 0.4417], ["N", 0.0, 0.5, 0.4277], ["N", 0.1667, 0.8333, 0.4277], ["N", 0.0, 0.0, 0.4277], ["N", 0.1667, 0.3333, 0.4277], ["N", 0.3333, 0.6667, 0.4277], ["N", 0.3333, 0.1667, 0.4277], ["N", 0.5, 0.5, 0.4277], ["N", 0.6667, 0.8333, 0.4277], ["N", 0.5, 0.0, 0.4277], ["N", 0.6667, 0.3333, 0.4277], ["N", 0.8333, 0.6667, 0.4277], ["N", 0.8333, 0.1667, 0.4277], ["Ga", 0.0, 0.5, 0.3851], ["Ga", 0.1667, 0.8333, 0.3851], ["Ga", 0.0, 0.0, 0.3851], ["Ga", 0.1667, 0.3333, 0.3851], ["Ga", 0.3333, 0.6667, 0.3851], ["Ga", 0.3333, 0.1667, 0.3851], ["Ga", 0.5, 0.5, 0.3851], ["Ga", 0.6667, 0.8333, 0.3851], ["Ga", 0.5, 0.0, 0.3851], ["Ga", 0.6667, 0.3333, 0.3851], ["Ga", 0.8333, 0.6667, 0.3851], ["Ga", 0.8333, 0.1667, 0.3851], ["N", 0.1667, 0.6667, 0.3711], ["N", 0.3333, 1.0, 0.3711], ["N", 0.1667, 0.1667, 0.3711], ["N", 0.3333, 0.5, 0.3711], ["N", 0.5, 0.8333, 0.3711], ["N", 0.5, 0.3333, 0.3711], ["N", 0.6667, 0.6667, 0.3711], ["N", 0.8333, 1.0, 0.3711], ["N", 0.6667, 0.1667, 0.3711], ["N", 0.8333, 0.5, 0.3711], ["N", 0.0, 0.8333, 0.3711], ["N", 1.0, 0.3333, 0.3711], ["H", 0.3333, 1.0, 0.3489], ["H", 0.1667, 0.1667, 0.3489], ["H", 0.3333, 0.5, 0.3489], ["H", 0.5, 0.8333, 0.3489], ["H", 0.6667, 0.6667, 0.3489], ["H", 0.6667, 0.1667, 0.3489], ["H", 0.8333, 0.5, 0.3489], ["H", 0.0, 0.8333, 0.3489], ["H", 1.0, 0.3333, 0.3489], ["Ga", 0.0048, 0.4975, 0.999], ["Ga", 0.1633, 0.8315, 0.001], ["Ga", 0.9979, 0.9958, 0.0015], ["Ga", 0.1613, 0.3252, 0.0014], ["Ga", 0.3334, 0.6736, 0.0009], ["Ga", 0.3339, 0.1672, 0.9987], ["Ga", 0.4977, 0.5004, 0.9987], ["Ga", 0.6621, 0.8316, 0.9986], ["Ga", 0.4996, 0.0036, 0.0001], ["Ga", 0.6662, 0.3363, 0.9995], ["Ga", 0.8289, 0.6631, 0.0023], ["Ga", 0.8314, 0.1739, 0.0001], ["N", 0.1655, 0.6667, 0.0147], ["N", 0.3302, 0.9986, 0.0135], ["N", 0.1642, 0.1624, 0.015], ["N", 0.3301, 0.4998, 0.0121], ["N", 0.5006, 0.8376, 0.0144], ["N", 0.4985, 0.3359, 0.0136], ["N", 0.6628, 0.6661, 0.0144], ["N", 0.8308, 0.0018, 0.0119], ["N", 0.6643, 0.1701, 0.0149], ["N", 0.8382, 0.4994, 0.0135], ["N", 0.9962, 0.8297, 0.0151], ["N", 0.0004, 0.3331, 0.0149], ["Ga", 0.1662, 0.6664, 0.0568], ["Ga", 0.3332, 0.0002, 0.0562], ["Ga", 0.1669, 0.1661, 0.0569], ["Ga", 0.3334, 0.5, 0.0559], ["Ga", 0.5005, 0.8346, 0.0565], ["Ga", 0.4998, 0.3337, 0.056], ["Ga", 0.6656, 0.6666, 0.0566], ["Ga", 0.8325, 0.0003, 0.0557], ["Ga", 0.6662, 0.1673, 0.0567], ["Ga", 0.8343, 0.4992, 0.0562], ["Ga", 0.9998, 0.8328, 0.0572], ["Ga", 0.9999, 0.3336, 0.0568], ["N", 0.0, 0.5, 0.0706], ["N", 0.1667, 0.8333, 0.0706], ["N", 0.0, 0.0, 0.0706], ["N", 0.1667, 0.3333, 0.0706], ["N", 0.3333, 0.6667, 0.0706], ["N", 0.3333, 0.1667, 0.0706], ["N", 0.5, 0.5, 0.0706], ["N", 0.6667, 0.8333, 0.0706], ["N", 0.5, 0.0, 0.0706], ["N", 0.6667, 0.3333, 0.0706], ["N", 0.8333, 0.6667, 0.0706], ["N", 0.8333, 0.1667, 0.0706], ["Ga", 0.0, 0.5, 0.1132], ["Ga", 0.1667, 0.8333, 0.1132], ["Ga", 0.0, 0.0, 0.1132], ["Ga", 0.1667, 0.3333, 0.1132], ["Ga", 0.3333, 0.6667, 0.1132], ["Ga", 0.3333, 0.1667, 0.1132], ["Ga", 0.5, 0.5, 0.1132], ["Ga", 0.6667, 0.8333, 0.1132], ["Ga", 0.5, 0.0, 0.1132], ["Ga", 0.6667, 0.3333, 0.1132], ["Ga", 0.8333, 0.6667, 0.1132], ["Ga", 0.8333, 0.1667, 0.1132], ["N", 0.1667, 0.6667, 0.1272], ["N", 0.3333, 1.0, 0.1272], ["N", 0.1667, 0.1667, 0.1272], ["N", 0.3333, 0.5, 0.1272], ["N", 0.5, 0.8333, 0.1272], ["N", 0.5, 0.3333, 0.1272], ["N", 0.6667, 0.6667, 0.1272], ["N", 0.8333, 1.0, 0.1272], ["N", 0.6667, 0.1667, 0.1272], ["N", 0.8333, 0.5, 0.1272], ["N", 0.0, 0.8333, 0.1272], ["N", 1.0, 0.3333, 0.1272], ["Ga", 0.1667, 0.6667, 0.1698], ["Ga", 0.3333, 1.0, 0.1698], ["Ga", 0.1667, 0.1667, 0.1698], ["Ga", 0.3333, 0.5, 0.1698], ["Ga", 0.5, 0.8333, 0.1698], ["Ga", 0.5, 0.3333, 0.1698], ["Ga", 0.6667, 0.6667, 0.1698], ["Ga", 0.8333, 1.0, 0.1698], ["Ga", 0.6667, 0.1667, 0.1698], ["Ga", 0.8333, 0.5, 0.1698], ["Ga", 0.0, 0.8333, 0.1698], ["Ga", 1.0, 0.3333, 0.1698], ["N", 0.0, 0.5, 0.1838], ["N", 0.1667, 0.8333, 0.1838], ["N", 0.0, 0.0, 0.1838], ["N", 0.1667, 0.3333, 0.1838], ["N", 0.3333, 0.6667, 0.1838], ["N", 0.3333, 0.1667, 0.1838], ["N", 0.5, 0.5, 0.1838], ["N", 0.6667, 0.8333, 0.1838], ["N", 0.5, 0.0, 0.1838], ["N", 0.6667, 0.3333, 0.1838], ["N", 0.8333, 0.6667, 0.1838], ["N", 0.8333, 0.1667, 0.1838], ["Ga", 0.0, 0.5, 0.2264], ["Ga", 0.1667, 0.8333, 0.2264], ["Ga", 0.0, 0.0, 0.2264], ["Ga", 0.1667, 0.3333, 0.2264], ["Ga", 0.3333, 0.6667, 0.2264], ["Ga", 0.3333, 0.1667, 0.2264], ["Ga", 0.5, 0.5, 0.2264], ["Ga", 0.6667, 0.8333, 0.2264], ["Ga", 0.5, 0.0, 0.2264], ["Ga", 0.6667, 0.3333, 0.2264], ["Ga", 0.8333, 0.6667, 0.2264], ["Ga", 0.8333, 0.1667, 0.2264], ["N", 0.1667, 0.6667, 0.2404], ["N", 0.3333, 1.0, 0.2404], ["N", 0.1667, 0.1667, 0.2404], ["N", 0.3333, 0.5, 0.2404], ["N", 0.5, 0.8333, 0.2404], ["N", 0.5, 0.3333, 0.2404], ["N", 0.6667, 0.6667, 0.2404], ["N", 0.8333, 1.0, 0.2404], ["N", 0.6667, 0.1667, 0.2404], ["N", 0.8333, 0.5, 0.2404], ["N", 0.0, 0.8333, 0.2404], ["N", 1.0, 0.3333, 0.2404], ["H", 0.3333, 1.0, 0.2626], ["H", 0.1667, 0.1667, 0.2626], ["H", 0.3333, 0.5, 0.2626], ["H", 0.5, 0.8333, 0.2626], ["H", 0.6667, 0.6667, 0.2626], ["H", 0.6667, 0.1667, 0.2626], ["H", 0.8333, 0.5, 0.2626], ["H", 0.0, 0.8333, 0.2626], ["H", 1.0, 0.3333, 0.2626], ["O", 0.5165, 0.5302, 0.9573], ["O", 0.6946, 0.5405, 0.9064], ["O", 0.9768, 0.7348, 0.9125], ["O", 0.3183, 0.5804, 0.8004], ["O", 0.3554, 0.8359, 0.8276], ["O", 0.7312, 0.1146, 0.7597], ["Al", 0.9322, 0.7087, 0.7246], ["O", 0.8197, 0.6648, 0.9616], ["O", 0.1661, 0.9721, 0.8676], ["O", 0.8187, 0.609, 0.6501], ["Al", 0.0318, 0.838, 0.8404], ["O", 0.0815, 0.632, 0.7981], ["O", 0.0743, 0.1222, 0.7916], ["O", 0.1098, 0.1955, 0.6928], ["Al", 0.3115, 0.9346, 0.8594], ["Al", 0.6991, 0.9772, 0.7843], ["Al", 0.9214, 0.9725, 0.8058], ["O", 0.9454, 0.7902, 0.801], ["Al", 0.9781, 0.8055, 0.9461], ["O", 0.9691, 0.2003, 0.7391], ["O", 0.5277, 0.7473, 0.9097], ["O", 0.6633, 0.3658, 0.96], ["Al", 0.9469, 0.4505, 0.7906], ["O", 0.1153, 0.8148, 0.6505], ["O", 0.7808, 0.8699, 0.7798], ["Al", 0.5372, 0.4085, 0.7827], ["O", 0.591, 0.3172, 0.7619], ["Al", 0.2072, 0.5324, 0.8898], ["O", 0.6248, 0.8072, 0.9598], ["O", 0.5209, 0.8712, 0.7782], ["O", 0.9337, 0.5688, 0.7043], ["O", 0.3438, 0.6473, 0.864], ["Al", 0.4846, 0.8153, 0.8783], ["O", 0.5798, 0.1119, 0.8019], ["O", 0.6802, 0.3281, 0.6511], ["O", 0.8218, 0.8503, 0.9134], ["O", 0.4874, 0.499, 0.7559], ["Ta", 0.2705, 0.983, 0.7301], ["O", 0.6448, 0.264, 0.907], ["O", 0.1522, 0.6461, 0.9062], ["O", 0.0434, 0.3669, 0.9036], ["Al", 0.1798, 0.6784, 0.9439], ["Al", 0.2373, 0.122, 0.792], ["O", 0.3901, 0.2785, 0.8055], ["O", 0.6064, 0.9241, 0.7169], ["Al", 0.4234, 0.2587, 0.8434], ["O", 0.276, 0.2571, 0.8587], ["O", 0.9594, 0.7957, 0.6915], ["Al", 0.9583, 0.121, 0.67], ["O", 0.2719, 0.8076, 0.7145], ["Al", 0.9418, 0.3354, 0.871], ["O", 0.6063, 0.3576, 0.852], ["O", 0.1447, 0.3363, 0.6479], ["O", 0.0693, 0.507, 0.9601], ["O", 0.3195, 0.4481, 0.6901], ["Al", 0.3506, 0.5319, 0.7652], ["Al", 0.0887, 0.9358, 0.6719], ["O", 0.9629, 0.1688, 0.8653], ["O", 0.3663, 0.6549, 0.7401], ["O", 0.1197, 0.2728, 0.9615], ["O", 0.006, 0.0106, 0.6502], ["Al", 0.6898, 0.8795, 0.9247], ["Al", 0.4326, 0.9453, 0.7978], ["Al", 0.9116, 0.4086, 0.7172], ["Al", 0.0186, 0.6531, 0.883], ["Al", 0.1308, 0.3186, 0.7199], ["Al", 0.1646, 0.49, 0.6687], ["O", 0.5264, 0.5016, 0.6499], ["O", 0.4605, 0.0456, 0.7324], ["Al", 0.7885, 0.1016, 0.7244], ["O", 0.8324, 0.0093, 0.6955], ["O", 0.1244, 0.7885, 0.9611], ["O", 0.1035, 0.476, 0.8539], ["O", 0.3309, 0.6247, 0.6534], ["O", 0.133, 0.7437, 0.852], ["Al", 0.7076, 0.4095, 0.8845], ["O", 0.2994, 0.8735, 0.7703], ["O", 0.5871, 0.6757, 0.7025], ["O", 0.4341, 0.1063, 0.8454], ["O", 0.8265, 0.2363, 0.9628], ["O", 0.8513, 0.1775, 0.6507], ["Al", 0.4689, 0.6006, 0.6717], ["Al", 0.1136, 0.8046, 0.7845], ["Al", 0.7019, 0.1887, 0.6667], ["O", 0.7784, 0.6612, 0.7446], ["O", 0.6463, 0.9059, 0.8615], ["O", 0.0339, 0.3626, 0.7981], ["Al", 0.1547, 0.1398, 0.9474], ["O", 0.7804, 0.2376, 0.7024], ["Al", 0.61, 0.5574, 0.7267], ["O", 0.8878, 0.4687, 0.8794], ["O", 0.1204, 0.1289, 0.9107], ["O", 0.0199, 0.9728, 0.9613], ["O", 0.0737, 0.4268, 0.7028], ["Al", 0.6482, 0.2319, 0.8328], ["O", 0.2106, 0.3683, 0.7544], ["O", 0.0718, 0.818, 0.7473], ["O", 0.8129, 0.0513, 0.8139], ["O", 0.322, 0.2086, 0.6494], ["O", 0.6285, 0.4537, 0.7016], ["O", 0.8928, 0.7051, 0.862], ["Al", 0.0535, 0.2559, 0.7745], ["Ta", 0.4266, 0.844, 0.7376], ["Al", 0.98, 0.655, 0.6691], ["O", 0.6207, 0.7901, 0.6544], ["Al", 0.7858, 0.0619, 0.8517], ["O", 0.2271, 0.0319, 0.6947], ["Al", 0.823, 0.7176, 0.8947], ["O", 0.7668, 0.2128, 0.8562], ["O", 0.3129, 0.1743, 0.9604], ["Al", 0.7758, 0.7039, 0.7831], ["Ta", 0.2291, 0.631, 0.8281], ["O", 0.7095, 0.0449, 0.9197], ["O", 0.2608, 0.1097, 0.7553], ["O", 0.1907, 0.9577, 0.8091], ["O", 0.7791, 0.3521, 0.8063], ["Al", 0.6587, 0.4683, 0.6657], ["Al", 0.672, 0.8527, 0.6905], ["Ta", 0.6673, 0.1691, 0.9382], ["Al", 0.6946, 0.2518, 0.7728], ["O", 0.5164, 0.0494, 0.9612], ["Al", 0.4481, 0.6437, 0.9409], ["O", 0.97, 0.964, 0.842], ["O", 0.2842, 0.5079, 0.9233], ["Ta", 0.1058, 0.1117, 0.8711], ["O", 0.8786, 0.405, 0.7544], ["O", 0.6534, 0.5598, 0.8008], ["O", 0.5597, 0.0379, 0.6534], ["O", 0.0383, 0.5348, 0.6523], ["Al", 0.6657, 0.5147, 0.9451], ["O", 0.34, 0.7029, 0.9605], ["Al", 0.258, 0.2912, 0.6699], ["Al", 0.108, 0.3936, 0.9386], ["O", 0.3973, 0.9029, 0.8867]]}, "definitions": "The barrier for holes is the channel's valence edge less the insulator's, and that for electrons is the insulator's conduction edge less the channel's. By our own rule, the glass's valence edge passes over one filled level for every 20 anions, which in oxides usually puts it 0.2 to 0.7 eV under the highest, and with nitrogen can put it further. Its conduction edge passes over up to as many empty levels that are spread over fewer than ten atoms.", "run_times": ["r²SCAN and HSE06 on the channel's crystal (4 atoms): 11 s on 16 vCPUs (Intel Xeon).", "melt, quench and vibrations of the glass with PET-MAD, 6 runs (120 atoms): 1,662 to 2,682 s each on 4 vCPUs (AMD EPYC).", "r²SCAN relaxation of the glass in the DFT code, 6 runs (120 atoms): 97 to 299 s each on 16 vCPUs (AMD EPYC, Intel Xeon).", "levels of the glass in the DFT code, once with HSE06 and twice with dielectric-dependent PBE0, 6 runs (120 atoms): 149 to 371 s each on 16 vCPUs (AMD EPYC, Intel Xeon).", "melt and quench of the insulator on the channel with PET-MAD, 10 runs (302 atoms): 1,329 to 1,986 s each on 16 vCPUs (AMD EPYC).", "r²SCAN relaxation of the stack in the DFT code, 10 runs (392 atoms): 284 to 686 s each on 16 vCPUs (AMD EPYC, Intel Xeon)."]}